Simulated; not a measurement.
{"formula": "CsLi3Ca4Br12", "space_group": "Im-3", "property": "refractive index and optical absorption", "method": {"name": "r²SCAN+rVV10 by independent particles, moved to HSE06's gap, without excitons, local fields, phonons or spin–orbit coupling", "program": "dft", "known_error": "In our tests on 54 crystals with direct gaps over 1.2 eV, it missed the refractive index measured below the gap by 3% on average, while Abbe numbers were about a quarter too high, and absorption near the edge was often only half the measured."}, "notes": ["The onsets rest on HSE06's gap, which is too narrow in such halides, and leave out excitons, which lower a real edge and so take back part of that error. In our tests on five, that gap lay from 1.5 eV under the measured edge of absorption to 0.3 above it.", "The remaining notes are on the crystal's structure and ground state.", "The gap of a halide in r²SCAN+rVV10 is typically 25 to 35% too narrow, by our tests."], "caution": "Some of these results are doubtful; see the notes after them.", "values": {"refractive_index_at_long_wavelengths": 1.77, "electronic_permittivity": 3.14, "refractive_index_at_589_nm": 1.8, "abbe_number": 34, "onset_of_direct_absorption_at_1_per_μm_eV": 5.91, "onset_above_band_gap_eV": 0.12, "onset_of_direct_absorption_at_10_per_μm_eV": 6.32, "direct_absorption_at_589_nm_per_μm": 0, "efficiency_of_an_ideal_solar_cell_0.5_μm_thick_by_direct_absorption_percent": 0.0}, "structure": {"cell": {"a": 10.622}, "sites": [["Cs", "2a", 0, 0, 0], ["Li", "6b", 0, 0.5, 0.5], ["Ca", "8c", 0.25, 0.25, 0.25], ["Br", "24g", 0, 0.173, 0.3173]], "relaxed_in": "r²SCAN+rVV10", "starting_structure": "a calculated one from the Alexandria database"}, "ground_state": {"method": "r²SCAN+rVV10", "program": "dft", "energy_above_hull_meV_per_atom": 36, "magnetic_order": "none"}, "notes_on_the_results": {"notes": ["Every transition is moved up by 0.56 eV, which makes the least direct gap 5.90 eV, as in HSE06. The band gap in HSE06 is 5.79 eV, and without phonons nothing is absorbed between the two.", "The transition across r²SCAN+rVV10's least direct gap, at Γ, is allowed: its Kane energy 2|p|²/m is 8.51 eV, as a mean over polarisations. That is summed over the 3 transitions within about 0.03 eV of the lowest.", "Up to 13 eV, the mean ε₂, smoothed by 0.1 eV, has peaks of 4.9 at 7.1 eV, 4.8 at 7.8 eV, 5.1 at 9.1 eV and 3.6 at 11.1 eV.", "Spin–orbit coupling, which is left out, narrows the band gap by 0.10 eV, and may move the onsets by as much."]}, "run_times": {"this_property": ["HSE06 single point with band energies (20 atoms, 2×2×2 k-mesh, bands at 2 k-points): 20 s on 16 vCPUs (Intel Xeon).", "r²SCAN+rVV10 single point with independent-particle optics (20 atoms, 3×3×3 k-mesh, 196 bands, k·p interpolation between the k-points): 89 s on 4 vCPUs (Intel Xeon).", "r²SCAN+rVV10 single point with independent-particle optics (20 atoms, 3×3×3 k-mesh, 1 k-point for the optics, 78 empty bands): 46 s on 4 vCPUs (Intel Xeon).", "Together these used 14 vCPU-minutes."]}}